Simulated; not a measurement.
{"material": "amorphous SiO₂/largely crystalline HfO₂ with an oxide layer of 50% Ce and 50% Zr", "family": "dipole layers between amorphous silica and largely crystalline hafnia", "design": {"dopant": "Ce", "codopant": "Zr", "share": 50}, "added_cations_1e14_per_cm2": {"Ce": 3.63, "Zr": 3.63}, "method": "Learned potentials made this structure. NEP89 quenched the two films, and PET-MAD relaxed them, and then, with every mass set to 25 u, melted the middle of the stack at 5000 K, held it at 3200 K for 4.5 ps, cooled it to 1400 K in 9 ps and then to 100 K, and relaxed it. r²SCAN at 500 eV (PAW, Γ point, dipole correction) then relaxed it for up to 12 steps, towards 0.12 eV/Å. Atoms tagged 0 stayed where the potentials put them, and those tagged 2 moved as one body. The undoped stacks' and crystalline oxides' values were calculated beforehand in the DFT code, with the same PAW files. A threshold shift is the vacuum step of a blank, which is the same stack with a layer of HfO₂, less this stack's.", "check_against_measurements": "This method missed its check: for six elements, differences between mean shifts were 0.32 V off, where 0.25 was allowed and predicting no change gives 0.44. That supports a large change's direction, and not its size. The other quantities are unchecked. No measured shift was compared for Ce. No measured shift was compared for Zr.", "limits": "There is no silicon channel, gate metal or fixed charge, and the layer was put at the interface by hand. The potentials have no explicit long-range electrostatics. PET-MAD's energies favour large dipoles more than r²SCAN's do, so it probably exaggerates differences between layers. The slab's free faces can set its gap. The melt's height is fixed by an assumed volume for each oxide, which the added thickness mostly repeats.", "note": "This is one small glass. Its step scatters from glass to glass by 0.6 to 1.2 V, depending on the layer, so only the mean of many is a prediction. A state's shares are as the DFT code divides it among the atoms, and another division would give other shares.", "zero_of_the_shifts": "The blank only adds HfO₂ to HfO₂, which should shift nothing, yet its vacuum step lies 0.26 ± 0.05 V from that of the stack with no layer, for an unknown cause. So the zero of these shifts is unsure by about that much, and those from the blank were mostly more negative than the measured ones.", "threshold_shift_of_all_cells_V": {"mean": -0.404, "standard_error": 0.06, "cells": 124, "mean_from_the_stack_with_no_layer": -0.144}, "r2SCAN": {"vacuum_step_hafnia_less_silica_eV": -1.143, "slab_gap_eV": 1.891, "highest_filled_state_shares": {"Si": 0.0, "O": 0.95, "Hf": 0.05, "Ce": 0.0, "Zr": 0.0}, "lowest_empty_state_shares": {"Si": 0.0, "O": 0.05, "Hf": 0.0, "Ce": 0.95, "Zr": 0.0}, "threshold_shift_V": -0.401, "largest_force_left_eV_per_angstrom": 0.094, "dopants": {"Ce": {"effective_coordination_number": 4.47, "oxygen_bond_angstrom": 2.173, "share_of_its_oxygens_on_Si": 0.42, "share_of_its_oxygens_on_Hf": 0.42}, "Zr": {"effective_coordination_number": 5.07, "oxygen_bond_angstrom": 2.065, "share_of_its_oxygens_on_Si": 0.21, "share_of_its_oxygens_on_Hf": 0.58}}, "Si_O_Si_bridges": 42, "oxygens_on_one_Si": 12, "O_O_bonds": 0}, "structure_from_the_learned_potentials": {"cell_angstrom": [10.5, 10.5, 29.0], "elements": "Si O Si Si Si O O O O Si O O Si O O O O O Si O O Si O O Si Si O Si O Si O O O O Si O O Si O Si O O O Si Si O Si Si Si O Si O O O Si O O O O O O O O Si O O O O O Si O O Hf O Hf O O O O O O Hf O O O Hf Hf O Hf O O Hf Hf Hf O O Hf O Hf O O Hf Hf Hf O Hf O O O Hf O O Hf Hf Hf O O O O O O Hf O O Hf O O O O O O O O O O Hf O O Hf Hf O O O O O O Ce O O Ce O Ce O O O O O Zr Zr O O Zr Zr O O Ce O O", "tags": "000010011100010000011100110110011101101110000110110000111001101111001000221212122212212122222111211121122122221122122121122111222221111112111111111111111111111111111111", "positions_angstrom": [[8.664, 9.329, 6.05], [10.185, 8.838, 5.989], [7.684, 6.596, 5.903], [7.259, 2.282, 8.329], [5.865, 1.319, 14.731], [2.057, 10.131, 5.971], [5.978, 1.662, 7.535], [2.708, 5.287, 10.85], [4.084, 7.385, 11.702], [2.83, 2.441, 8.878], [9.453, 3.037, 5.056], [3.985, 9.291, 7.446], [4.941, 5.082, 6.076], [0.096, 10.295, 9.821], [10.035, 4.465, 7.305], [1.264, 8.725, 8.034], [8.048, 9.364, 7.57], [1.68, 3.224, 8.102], [7.469, 8.053, 8.369], [4.418, 0.536, 14.702], [3.644, 7.202, 9.184], [3.59, 8.902, 11.306], [6.226, 5.941, 5.56], [8.746, 0.332, 5.439], [5.324, 4.375, 8.972], [3.911, 6.284, 10.511], [8.416, 2.32, 7.213], [10.182, 0.079, 11.405], [4.263, 3.148, 9.074], [5.539, 1.998, 5.989], [4.389, 0.881, 5.719], [9.459, 9.164, 11.823], [10.477, 7.618, 9.973], [4.516, 3.056, 12.71], [3.386, 0.126, 6.76], [3.634, 9.805, 12.654], [0.466, 4.727, 9.765], [2.026, 5.938, 5.923], [1.152, 5.432, 16.566], [3.816, 9.549, 14.331], [6.826, 3.782, 8.882], [6.88, 1.986, 5.066], [7.811, 8.13, 5.301], [4.512, 8.522, 8.747], [0.859, 4.606, 8.219], [7.482, 1.441, 9.657], [4.664, 3.881, 14.132], [1.22, 8.806, 6.413], [1.52, 4.2, 10.878], [5.218, 5.349, 10.261], [9.922, 4.499, 5.676], [8.8, 5.603, 5.281], [1.813, 5.718, 7.524], [5.887, 7.891, 8.228], [9.195, 7.777, 10.983], [2.191, 2.675, 10.44], [3.117, 3.923, 14.682], [4.932, 5.23, 7.679], [3.539, 5.602, 5.458], [2.134, 8.894, 10.625], [9.121, 6.521, 11.977], [0.9, 5.006, 5.16], [4.587, 9.441, 10.108], [0.888, 8.892, 9.577], [7.924, 7.972, 9.929], [0.831, 4.021, 12.291], [4.967, 3.49, 5.765], [1.839, 7.519, 5.67], [8.908, 6.138, 14.851], [8.409, 1.913, 5.642], [7.998, 6.759, 7.517], [3.024, 1.074, 8.004], [6.181, 5.2, 22.418], [7.293, 3.45, 22.128], [1.915, 5.257, 18.582], [10.014, 10.448, 21.93], [0.599, 10.268, 18.102], [7.623, 1.701, 23.942], [3.426, 1.763, 20.101], [4.814, 1.697, 23.894], [10.013, 3.443, 21.926], [3.517, 10.447, 23.517], [8.614, 8.605, 19.816], [2.045, 10.446, 22.125], [7.294, 10.452, 22.128], [0.887, 0.04, 15.847], [0.929, 1.697, 22.407], [5.9, 8.672, 20.259], [0.931, 8.697, 22.41], [2.373, 8.698, 23.94], [2.372, 1.7, 23.933], [8.769, 3.447, 23.515], [0.931, 5.196, 22.408], [7.157, 5.139, 18.684], [5.906, 1.709, 20.185], [5.553, 2.867, 15.098], [6.182, 8.701, 22.416], [5.81, 10.303, 18.289], [4.538, 6.953, 19.83], [8.6, 5.173, 20.136], [4.765, 10.45, 21.934], [9.749, 6.89, 19.84], [10.001, 6.718, 16.447], [8.768, 10.45, 23.517], [7.625, 5.198, 23.944], [9.738, 10.371, 19.646], [10.067, 1.698, 23.886], [4.815, 5.199, 23.893], [2.043, 6.947, 22.126], [6.179, 1.7, 22.417], [3.097, 7.03, 18.299], [7.593, 8.764, 13.916], [3.517, 6.946, 23.518], [3.515, 3.447, 23.517], [4.514, 3.488, 19.796], [10.012, 6.946, 21.926], [4.815, 8.697, 23.89], [3.398, 8.698, 20.205], [2.372, 5.197, 23.939], [8.645, 6.511, 17.964], [5.921, 5.169, 20.316], [8.771, 6.948, 23.518], [7.625, 8.704, 23.944], [8.658, 1.595, 19.81], [9.694, 3.389, 19.78], [3.408, 5.226, 20.052], [4.764, 6.948, 21.933], [10.067, 5.196, 23.883], [4.764, 3.448, 21.934], [2.044, 3.449, 22.122], [10.067, 8.693, 23.886], [10.162, 8.646, 16.004], [3.057, 10.446, 18.388], [5.82, 3.619, 18.238], [0.62, 1.596, 20.229], [2.003, 8.714, 18.774], [9.719, 0.572, 15.077], [7.293, 6.951, 22.133], [1.951, 1.765, 18.699], [4.534, 10.471, 19.852], [9.194, 1.308, 11.702], [5.98, 6.838, 18.364], [0.579, 7.141, 18.325], [8.374, 3.544, 18.159], [2.372, 9.455, 15.033], [8.412, 10.293, 17.9], [7.097, 1.696, 18.151], [10.347, 3.858, 14.754], [0.642, 8.748, 20.295], [7.308, 2.186, 11.686], [0.605, 3.496, 18.403], [2.58, 1.767, 12.773], [0.674, 5.296, 20.235], [6.856, 0.783, 15.904], [6.61, 1.046, 13.328], [7.244, 8.245, 16.425], [1.582, 1.641, 14.428], [7.052, 8.677, 18.419], [1.449, 3.509, 15.715], [1.558, 1.728, 16.742], [5.422, 5.312, 14.151], [8.29, 9.778, 15.482], [9.554, 4.912, 13.233], [4.782, 8.322, 14.6], [1.084, 0.424, 12.132], [6.573, 7.112, 14.51], [8.043, 3.884, 12.629], [3.056, 3.522, 18.224]]}, "structure_after_r2SCAN": {"cell_angstrom": [10.5, 10.5, 29.0], "elements": "Si O Si Si Si O O O O Si O O Si O O O O O Si O O Si O O Si Si O Si O Si O O O O Si O O Si O Si O O O Si Si O Si Si Si O Si O O O Si O O O O O O O O Si O O O O O Si O O Hf O Hf O O O O O O Hf O O O Hf Hf O Hf O O Hf Hf Hf O O Hf O Hf O O Hf Hf Hf O Hf O O O Hf O O Hf Hf Hf O O O O O O Hf O O Hf O O O O O O O O O O Hf O O Hf Hf O O O O O O Ce O O Ce O Ce O O O O O Zr Zr O O Zr Zr O O Ce O O", "tags": "000010011100010000011100110110011101101110000110110000111001101111001000221212122212212122222111211121122122221122122121122111222221111112111111111111111111111111111111", "positions_angstrom": [[8.664, 9.329, 6.05], [10.185, 8.838, 5.989], [7.684, 6.596, 5.903], [7.259, 2.282, 8.329], [5.773, 1.137, 14.753], [2.057, 10.131, 5.971], [5.978, 1.662, 7.535], [2.703, 5.25, 10.836], [4.038, 7.357, 11.691], [2.83, 2.439, 8.875], [9.453, 3.037, 5.056], [3.985, 9.291, 7.446], [4.941, 5.082, 6.076], [-0.004, 10.22, 9.806], [10.035, 4.465, 7.305], [1.264, 8.725, 8.034], [8.048, 9.364, 7.57], [1.68, 3.224, 8.102], [7.469, 8.053, 8.369], [4.291, 0.423, 14.739], [3.641, 7.196, 9.174], [3.538, 8.868, 11.288], [6.226, 5.941, 5.56], [8.746, 0.332, 5.439], [5.331, 4.372, 8.965], [3.893, 6.262, 10.492], [8.416, 2.32, 7.213], [10.108, -0.006, 11.395], [4.266, 3.146, 9.073], [5.539, 1.998, 5.989], [4.389, 0.881, 5.719], [9.474, 9.047, 11.846], [10.459, 7.547, 9.943], [4.522, 2.9, 12.659], [3.386, 0.126, 6.76], [3.567, 9.761, 12.641], [0.458, 4.696, 9.767], [2.026, 5.938, 5.923], [1.03, 5.16, 16.578], [3.724, 9.438, 14.302], [6.83, 3.788, 8.852], [6.88, 1.986, 5.066], [7.811, 8.13, 5.301], [4.512, 8.522, 8.747], [0.859, 4.606, 8.219], [7.455, 1.442, 9.662], [4.597, 3.689, 14.1], [1.22, 8.806, 6.413], [1.516, 4.159, 10.871], [5.217, 5.347, 10.257], [9.922, 4.499, 5.676], [8.8, 5.603, 5.281], [1.813, 5.718, 7.524], [5.887, 7.891, 8.228], [9.187, 7.685, 10.969], [2.192, 2.642, 10.437], [3.026, 3.611, 14.613], [4.932, 5.23, 7.679], [3.539, 5.602, 5.458], [2.088, 8.867, 10.608], [9.104, 6.405, 11.935], [0.9, 5.006, 5.16], [4.554, 9.433, 10.115], [0.841, 8.847, 9.565], [7.912, 7.95, 9.933], [0.829, 3.952, 12.282], [4.967, 3.49, 5.765], [1.839, 7.519, 5.67], [8.807, 5.944, 14.837], [8.409, 1.913, 5.642], [7.998, 6.759, 7.517], [3.024, 1.074, 8.004], [5.991, 4.901, 22.438], [7.102, 3.151, 22.147], [1.762, 4.96, 18.616], [9.824, 10.149, 21.95], [0.457, 10.049, 18.131], [7.433, 1.402, 23.961], [3.249, 1.464, 20.114], [4.624, 1.398, 23.913], [9.823, 3.144, 21.946], [3.326, 10.148, 23.536], [8.446, 8.3, 19.825], [1.854, 10.148, 22.144], [7.104, 10.153, 22.148], [0.792, -0.185, 15.856], [0.739, 1.398, 22.427], [5.725, 8.379, 20.272], [0.741, 8.398, 22.429], [2.182, 8.399, 23.959], [2.182, 1.401, 23.953], [8.578, 3.148, 23.534], [0.741, 4.897, 22.428], [7.001, 4.849, 18.709], [5.731, 1.411, 20.2], [5.511, 2.708, 15.072], [5.992, 8.402, 22.436], [5.656, 10.012, 18.306], [4.371, 6.656, 19.85], [8.418, 4.892, 20.17], [4.575, 10.151, 21.953], [9.58, 6.592, 19.858], [9.888, 6.461, 16.47], [8.578, 10.151, 23.536], [7.435, 4.899, 23.964], [9.577, 10.082, 19.67], [9.876, 1.399, 23.906], [4.625, 4.9, 23.912], [1.853, 6.648, 22.146], [5.988, 1.402, 22.437], [2.939, 6.735, 18.326], [7.57, 8.6, 13.973], [3.327, 6.647, 23.538], [3.324, 3.148, 23.536], [4.342, 3.195, 19.817], [9.821, 6.647, 21.946], [4.625, 8.398, 23.909], [3.222, 8.401, 20.229], [2.182, 4.898, 23.958], [8.507, 6.195, 17.953], [5.739, 4.876, 20.33], [8.581, 6.649, 23.537], [7.435, 8.405, 23.963], [8.488, 1.302, 19.826], [9.54, 3.101, 19.799], [3.227, 4.935, 20.085], [4.574, 6.649, 21.953], [9.876, 4.896, 23.903], [4.574, 3.149, 21.954], [1.854, 3.15, 22.141], [9.877, 8.394, 23.905], [10.072, 8.398, 16.036], [2.913, 10.141, 18.394], [5.665, 3.32, 18.269], [0.443, 1.313, 20.251], [1.847, 8.423, 18.799], [9.588, 0.39, 15.216], [7.103, 6.652, 22.153], [1.785, 1.465, 18.716], [4.37, 10.174, 19.866], [9.084, 1.176, 11.739], [5.83, 6.549, 18.39], [0.422, 6.855, 18.348], [8.222, 3.254, 18.194], [2.269, 9.277, 14.963], [8.258, 9.995, 17.923], [6.937, 1.418, 18.196], [10.276, 3.671, 14.706], [0.469, 8.462, 20.305], [7.182, 2.046, 11.732], [0.444, 3.19, 18.402], [2.476, 1.706, 12.799], [0.487, 4.985, 20.244], [6.724, 0.56, 15.934], [6.502, 0.852, 13.346], [7.098, 7.97, 16.439], [1.392, 1.438, 14.417], [6.886, 8.389, 18.445], [1.342, 3.254, 15.71], [1.524, 1.471, 16.735], [5.258, 5.157, 14.144], [8.197, 9.557, 15.597], [9.487, 4.783, 13.21], [4.721, 8.231, 14.551], [1.033, 0.394, 12.051], [6.476, 6.957, 14.501], [7.95, 3.79, 12.639], [2.903, 3.24, 18.251]]}, "run_times": ["melt and quench of 2 cells with the learned potential PET-MAD, 64 runs (168 atoms): 3,961 to 6,236 s each on 4 vCPUs (AMD EPYC, Intel Xeon).", "r²SCAN relaxation, 126 runs (168 atoms): 419 to 7,261 s each on 16 vCPUs (AMD EPYC, Intel Xeon).", "HSE06 single point, 4 runs (168 atoms): 572 to 2,660 s each on 16 vCPUs (AMD EPYC, Intel Xeon).", "r²SCAN relaxation, with no result as it passed its time limit: 21,604 s on 16 vCPUs (AMD EPYC)."]}